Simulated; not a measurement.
{"formula": "NbTe2", "space_group": "P-6m2", "property": "electric field gradients and quadrupole couplings", "method": {"name": "r²SCAN+rVV10", "program": "dft", "known_error": "In our tests on 74 crystals, none a known magnet or with a U, 83 quadrupole couplings lay typically 10% from the measured ones, but small ones can be far off, and in four salts with nearly degenerate d orbitals Fe's Mössbauer splittings were mostly 1.6 to 3 times too large."}, "notes": ["The gradients are for atoms at rest. Vzz is the tensor's principal value of largest size. A coupling is the size of eQVzz/h, for the isotope's tabulated quadrupole moment Q (Stone, IAEA, INDC(NDS)-0833, 2021). A site's number counts its element's sites in the structure's order.", "Spin–orbit coupling is left out, which can move the gradients at and beside Te. In our tests it moved some heavy elements' by next to nothing, and Bi's in Bi₂Se₃ by over half.", "The gradients are those of the magnetic state, whose order, uneven filling of the orbitals or slight distortion can give a site a gradient or an asymmetry that the structure's symmetry forbids. Where it makes a site's atoms differ, the largest is given. An NQR line leaves out the hyperfine field of that order, which would split it.", "The remaining notes are on the crystal's structure and ground state.", "r²SCAN+rVV10 can give a metal moments that are too large, or that the real one lacks, and can choose the wrong order."], "caution": "Some of these results are doubtful; see the notes after them.", "structure": {"cell": {"a": 3.709, "c": 27.707}, "sites": [["Nb", "1a", 0, 0, 0], ["Nb", "1d", "1/3", "2/3", 0.5], ["Nb", "2g", 0, 0, 0.249], ["Te", "2g", 0, 0, 0.4343], ["Te", "2h", "1/3", "2/3", 0.0656], ["Te", "2i", "2/3", "1/3", 0.1838], ["Te", "2i", "2/3", "1/3", 0.315]], "relaxed_in": "r²SCAN+rVV10", "starting_structure": "a calculated one from the Open Quantum Materials Database"}, "values": {"sites": {"Nb1": {"Vzz_1e21_V_per_m2": -7.74, "asymmetry": 0.0, "Vzz_axis": "along c", "isotope": "93Nb", "quadrupole_coupling_size_MHz": 59.9, "highest_NQR_line_MHz": 9.99}, "Nb2": {"Vzz_1e21_V_per_m2": -7.78, "asymmetry": 0.0, "Vzz_axis": "along c", "isotope": "93Nb", "quadrupole_coupling_size_MHz": 60.2, "highest_NQR_line_MHz": 10.0}, "Nb3": {"Vzz_1e21_V_per_m2": -7.56, "asymmetry": 0.0, "Vzz_axis": "along c", "isotope": "93Nb", "quadrupole_coupling_size_MHz": 58.5, "highest_NQR_line_MHz": 9.74}, "Te1": {"Vzz_1e21_V_per_m2": -10.9, "asymmetry": 0.0}, "Te2": {"Vzz_1e21_V_per_m2": -9.94, "asymmetry": 0.0}, "Te3": {"Vzz_1e21_V_per_m2": -9.29, "asymmetry": 0.0}, "Te4": {"Vzz_1e21_V_per_m2": -10.1, "asymmetry": 0.0}}}, "ground_state": {"method": "r²SCAN+rVV10", "program": "dft", "energy_above_hull_meV_per_atom": 0, "magnetic_order": "ferrimagnetic", "kind_of_order_is_decided_in_this_method": false}, "notes_on_the_results": {"notes": ["By Löwdin's projections, Nb1's d orbitals hold 4.29 electrons, and dxy + dx²−y² − (dxz + dyz)/2 − dz² is −0.09, with z along the axis of Vzz; Nb2's d orbitals hold 4.27 electrons, and dxy + dx²−y² − (dxz + dyz)/2 − dz² is −0.08, with z along the axis of Vzz; Nb3's d orbitals hold 4.28 electrons, and dxy + dx²−y² − (dxz + dyz)/2 − dz² is −0.09, with z along the axis of Vzz. These counts move charge from anions to cations, so they compare only between sites with like neighbours, and to about 0.03 electron. A positive imbalance makes Vzz more positive, but uneven p orbitals, which aren't counted, often outweigh it.", "At Te1, Te2, Te3 and Te4, a coarser mesh of k-points may change the gradient by up to a quarter, or by 0.04 × 10²¹ V/m² where it is small.", "The remaining notes are on the crystal's structure and ground state.", "The magnetic order is undecided, since the lowest states are too close to rank with confidence.", "Spin–orbit coupling takes the ground state's density of states at the Fermi level from 0.43 to 0.51 per eV per atom."]}, "run_times": {"this_property": ["r²SCAN+rVV10 single point with electric field gradients, 2 runs (12 atoms, spin-polarised): 75 s (338 k-points) and 2.5 min (867 k-points) on 16 vCPUs (Intel Xeon).", "r²SCAN+rVV10 single point (12 atoms, 338 k-points, spin-polarised): 36 s on 16 vCPUs (AMD EPYC).", "Together these used 69 vCPU-minutes."]}}